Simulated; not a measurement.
{"material": "amorphous SiO₂/largely crystalline HfO₂ with an oxide layer of 50% Nb and 50% Sn", "family": "dipole layers between amorphous silica and largely crystalline hafnia", "design": {"dopant": "Sn", "codopant": "Nb", "share": 50}, "added_cations_1e14_per_cm2": {"Nb": 3.63, "Sn": 3.63}, "method": "Learned potentials made this structure. NEP89 quenched the two films, and PET-MAD relaxed them, and then, with every mass set to 25 u, melted the middle of the stack at 5000 K, held it at 3200 K for 4.5 ps, cooled it to 1400 K in 9 ps and then to 100 K, and relaxed it. r²SCAN at 500 eV (PAW, Γ point, dipole correction) then relaxed it for up to 12 steps, towards 0.12 eV/Å. Atoms tagged 0 stayed where the potentials put them, and those tagged 2 moved as one body. The undoped stacks' and crystalline oxides' values were calculated beforehand in the DFT code, with the same PAW files. A threshold shift is the vacuum step of a blank, which is the same stack with a layer of HfO₂, less this stack's.", "check_against_measurements": "This method missed its check: for six elements, differences between mean shifts were 0.32 V off, where 0.25 was allowed and predicting no change gives 0.44. That supports a large change's direction, and not its size. The other quantities are unchecked. No measured shift was compared for Nb. No measured shift was compared for Sn.", "limits": "There is no silicon channel, gate metal or fixed charge, and the layer was put at the interface by hand. The potentials have no explicit long-range electrostatics. PET-MAD's energies favour large dipoles more than r²SCAN's do, so it probably exaggerates differences between layers. The slab's free faces can set its gap. The melt's height is fixed by an assumed volume for each oxide, which the added thickness mostly repeats.", "note": "This is one small glass. Its step scatters from glass to glass by 0.6 to 1.2 V, depending on the layer, so only the mean of many is a prediction. A state's shares are as the DFT code divides it among the atoms, and another division would give other shares.", "zero_of_the_shifts": "The blank only adds HfO₂ to HfO₂, which should shift nothing, yet its vacuum step lies 0.26 ± 0.05 V from that of the stack with no layer, for an unknown cause. So the zero of these shifts is unsure by about that much, and those from the blank were mostly more negative than the measured ones. This layer's mean shift is negative from the blank and positive from the stack with no layer, so the calculation doesn't show which way it moves a threshold.", "threshold_shift_of_all_cells_V": {"mean": -0.095, "standard_error": 0.073, "cells": 119, "mean_from_the_stack_with_no_layer": 0.182}, "r2SCAN": {"vacuum_step_hafnia_less_silica_eV": -2.45, "slab_gap_eV": 3.032, "highest_filled_state_shares": {"Si": 0.02, "O": 0.97, "Hf": 0.0, "Nb": 0.0, "Sn": 0.01}, "lowest_empty_state_shares": {"Si": 0.02, "O": 0.53, "Hf": 0.1, "Nb": 0.05, "Sn": 0.31}, "threshold_shift_V": 0.308, "largest_force_left_eV_per_angstrom": 0.105, "dopants": {"Nb": {"effective_coordination_number": 4.69, "oxygen_bond_angstrom": 1.921, "share_of_its_oxygens_on_Si": 0.44, "share_of_its_oxygens_on_Hf": 0.19}, "Sn": {"effective_coordination_number": 4.87, "oxygen_bond_angstrom": 2.029, "share_of_its_oxygens_on_Si": 0.58, "share_of_its_oxygens_on_Hf": 0.37}}, "Si_O_Si_bridges": 37, "oxygens_on_one_Si": 22, "O_O_bonds": 0}, "structure_from_the_learned_potentials": {"cell_angstrom": [10.5, 10.5, 30.0], "elements": "Si Si O O O Si O Si Si O O Si O O Si O O O O O O Si O O Si Si Si Si O O O Si O O O O Si O Si O O O O O Si O O O Si O O Si O Si O O Si O O O Si O Si O O O O O Si O Si O Hf O Hf O O O O O O O O O Hf Hf Hf Hf O O O O O O O Hf Hf Hf O O O O O Hf Hf O O O O Hf O Hf O O O Hf O Hf Hf O Hf O O Hf O O O O Hf Hf Hf O Hf O O O O O Hf O Hf O O O O O Nb O O O O O O Nb Nb Nb Sn O O Sn O Sn O O O O O Sn O O", "tags": "11010011101110000100101101000010011000100000001101111100010111110011101111111111112121212122211211222122222122221212212212121221212111212111122211111111111111111111111111", "positions_angstrom": [[9.376, 5.467, 15.639], [5.78, 7.558, 9.754], [6.332, 1.3, 5.412], [3.17, 1.48, 12.992], [5.314, 8.679, 8.619], [4.929, 1.329, 6.266], [4.343, 3.745, 13.966], [8.479, 4.224, 10.751], [2.071, 1.096, 16.286], [9.841, 3.925, 7.139], [7.566, 5.367, 11.562], [1.046, 8.986, 15.679], [4.08, 7.366, 15.418], [1.359, 10.039, 5.658], [8.41, 9.022, 7.606], [3.289, 8.158, 5.839], [5.456, 6.79, 6.635], [0.41, 5.886, 15.893], [3.045, 9.826, 7.852], [9.927, 9.384, 7.177], [4.511, 6.625, 10.237], [8.284, 3.799, 7.601], [1.772, 3.584, 14.088], [8.851, 8.112, 13.642], [10.483, 0.13, 6.304], [7.416, 6.587, 17.617], [7.74, 1.018, 6.186], [6.879, 6.454, 7.33], [4.402, 2.863, 6.346], [0.426, 1.409, 7.174], [10.319, 1.298, 11.113], [3.821, 6.833, 6.618], [3.861, 0.31, 5.575], [5.799, 1.931, 17.648], [9.108, 5.509, 14.044], [8.003, 7.577, 7.001], [0.567, 2.962, 7.565], [3.082, 6.84, 8.096], [0.994, 2.272, 10.583], [7.867, 2.301, 7.173], [8.279, 9.181, 9.198], [9.19, 0.723, 5.433], [6.716, 6.516, 8.949], [3.444, 5.372, 5.991], [4.472, 10.071, 8.625], [1.948, 3.514, 6.991], [1.629, 10.468, 15.238], [4.236, 10.252, 10.24], [2.856, 9.693, 6.221], [8.292, 1.033, 16.187], [8.338, 2.816, 11.608], [3.424, 5.819, 9.29], [6.696, 8.211, 10.957], [8.918, 1.29, 11.92], [8.104, 3.951, 9.192], [0.556, 2.949, 9.183], [3.469, 4.04, 6.941], [9.96, 9.247, 16.063], [7.447, 10.14, 6.968], [9.203, 0.895, 13.468], [5.648, 3.879, 14.933], [1.616, 9.38, 11.855], [0.957, 5.073, 11.188], [9.467, 8.217, 11.166], [3.98, 4.497, 8.446], [5.157, 0.792, 7.799], [2.07, 5.49, 10.072], [7.985, 0.055, 11.368], [3.129, 2.683, 14.065], [7.414, 4.981, 6.905], [8.141, 9.044, 10.771], [9.919, 4.955, 10.678], [7.719, 6.173, 20.486], [1.885, 8.499, 16.962], [7.856, 1.408, 20.494], [2.088, 0.189, 20.306], [8.32, 6.488, 16.315], [2.271, 1.31, 10.491], [5.975, 7.248, 17.342], [2.542, 4.775, 17.195], [5.862, 7.652, 20.658], [9.392, 2.652, 21.012], [2.394, 9.573, 24.58], [4.408, 5.222, 18.868], [2.392, 2.889, 23.054], [2.394, 3.905, 19.108], [5.892, 8.137, 23.06], [9.239, 9.328, 19.449], [4.142, 6.734, 22.574], [5.918, 2.191, 20.702], [9.394, 9.569, 24.584], [7.642, 9.256, 22.767], [2.392, 1.512, 24.526], [9.569, 5.509, 20.24], [7.297, 10.046, 19.864], [4.144, 0.223, 24.151], [2.434, 9.253, 18.758], [9.332, 2.182, 17.416], [2.393, 6.763, 24.529], [0.643, 9.256, 22.764], [0.646, 6.735, 22.573], [9.535, 0.088, 20.957], [0.642, 4.006, 22.761], [5.893, 2.889, 23.054], [7.644, 0.222, 24.152], [2.39, 4.321, 24.58], [7.641, 6.736, 22.573], [2.162, 5.489, 20.264], [4.142, 1.485, 22.57], [7.643, 5.472, 24.153], [0.645, 1.484, 22.568], [9.393, 2.888, 23.054], [9.275, 7.916, 20.993], [5.894, 4.317, 24.583], [4.426, 10.115, 19.419], [4.142, 5.473, 24.155], [7.644, 1.484, 22.569], [5.906, 8.9, 18.842], [0.644, 5.472, 24.152], [9.393, 6.759, 24.527], [0.503, 1.518, 20.384], [4.143, 4.007, 22.766], [2.527, 7.907, 20.894], [9.393, 8.138, 23.058], [6.179, 4.884, 20.695], [4.146, 9.259, 22.763], [9.393, 1.508, 24.522], [6.705, 9.92, 14.624], [2.394, 8.139, 23.057], [3.882, 1.266, 20.447], [0.644, 0.223, 24.15], [0.657, 2.987, 18.861], [4.069, 6.585, 20.425], [2.309, 2.676, 20.932], [5.892, 9.567, 24.588], [7.296, 5.24, 18.479], [9.394, 4.319, 24.581], [7.89, 2.632, 18.824], [5.94, 3.63, 18.999], [4.6, 10.206, 15.813], [0.553, 6.792, 20.509], [5.894, 1.507, 24.521], [7.644, 4.007, 22.764], [5.89, 6.758, 24.529], [0.551, 8.362, 19.198], [1.325, 3.526, 11.565], [6.149, 0.824, 16.268], [5.321, 4.558, 16.399], [6.227, 7.49, 13.694], [4.127, 9.387, 13.047], [3.194, 2.073, 15.609], [2.414, 0.532, 17.734], [7.957, 7.63, 18.795], [4.998, 8.8, 14.537], [3.024, 0.018, 11.713], [7.55, 6.278, 13.236], [0.241, 7.974, 12.665], [1.211, 8.106, 14.354], [0.772, 2.163, 16.399], [4.205, 6.171, 17.017], [9.919, 0.644, 18.631], [1.212, 4.09, 15.867], [3.886, 7.711, 18.631], [6.227, 2.383, 15.059], [6.737, 9.824, 17.352], [4.001, 2.726, 19.091], [1.002, 6.198, 12.324], [8.673, 9.936, 14.715], [6.63, 4.924, 14.156], [9.382, 3.949, 16.267]]}, "structure_after_r2SCAN": {"cell_angstrom": [10.5, 10.5, 30.0], "elements": "Si Si O O O Si O Si Si O O Si O O Si O O O O O O Si O O Si Si Si Si O O O Si O O O O Si O Si O O O O O Si O O O Si O O Si O Si O O Si O O O Si O Si O O O O O Si O Si O Hf O Hf O O O O O O O O O Hf Hf Hf Hf O O O O O O O Hf Hf Hf O O O O O Hf Hf O O O O Hf O Hf O O O Hf O Hf Hf O Hf O O Hf O O O O Hf Hf Hf O Hf O O O O O Hf O Hf O O O O O Nb O O O O O O Nb Nb Nb Sn O O Sn O Sn O O O O O Sn O O", "tags": "11010011101110000100101101000010011000100000001101111100010111110011101111111111112121212122211211222122222122221212212212121221212111212111122211111111111111111111111111", "positions_angstrom": [[9.364, 5.496, 15.58], [5.772, 7.553, 9.746], [6.332, 1.3, 5.412], [3.114, 1.479, 12.98], [5.314, 8.679, 8.619], [4.929, 1.329, 6.266], [4.278, 3.759, 13.903], [8.469, 4.224, 10.746], [2.053, 1.11, 16.27], [9.841, 3.925, 7.139], [7.542, 5.372, 11.523], [1.015, 9.003, 15.663], [4.047, 7.393, 15.396], [1.359, 10.039, 5.658], [8.41, 9.022, 7.606], [3.289, 8.158, 5.839], [5.456, 6.79, 6.635], [0.396, 5.918, 15.832], [3.045, 9.826, 7.852], [9.927, 9.384, 7.177], [4.507, 6.621, 10.236], [8.284, 3.799, 7.601], [1.703, 3.576, 14.079], [8.854, 8.144, 13.652], [10.483, 0.13, 6.304], [7.395, 6.585, 17.573], [7.74, 1.018, 6.186], [6.879, 6.454, 7.33], [4.402, 2.863, 6.346], [0.426, 1.409, 7.174], [10.317, 1.314, 11.124], [3.821, 6.833, 6.618], [3.861, 0.31, 5.575], [5.792, 1.962, 17.598], [9.073, 5.517, 13.994], [8.003, 7.577, 7.001], [0.567, 2.962, 7.565], [3.082, 6.84, 8.096], [0.99, 2.28, 10.578], [7.867, 2.301, 7.173], [8.279, 9.181, 9.198], [9.19, 0.723, 5.433], [6.716, 6.516, 8.949], [3.444, 5.372, 5.991], [4.472, 10.071, 8.625], [1.948, 3.514, 6.991], [1.591, 10.485, 15.231], [4.234, 10.259, 10.239], [2.856, 9.693, 6.221], [8.268, 1.065, 16.151], [8.319, 2.817, 11.603], [3.421, 5.816, 9.287], [6.685, 8.207, 10.956], [8.912, 1.299, 11.914], [8.104, 3.951, 9.192], [0.556, 2.949, 9.183], [3.469, 4.04, 6.941], [9.934, 9.269, 16.064], [7.447, 10.14, 6.968], [9.197, 0.923, 13.469], [5.591, 3.904, 14.854], [1.592, 9.386, 11.839], [0.959, 5.075, 11.186], [9.428, 8.168, 11.171], [3.98, 4.497, 8.446], [5.157, 0.792, 7.799], [2.062, 5.491, 10.063], [7.998, 0.041, 11.379], [3.07, 2.691, 14.035], [7.414, 4.981, 6.905], [8.128, 9.034, 10.765], [9.914, 4.944, 10.703], [7.693, 6.176, 20.448], [1.853, 8.511, 16.946], [7.843, 1.392, 20.454], [2.078, 0.191, 20.272], [8.29, 6.49, 16.266], [2.257, 1.305, 10.469], [5.955, 7.246, 17.304], [2.497, 4.786, 17.164], [5.855, 7.646, 20.618], [9.38, 2.632, 20.974], [2.384, 9.545, 24.541], [4.393, 5.223, 18.81], [2.382, 2.861, 23.016], [2.384, 3.903, 19.068], [5.882, 8.11, 23.021], [9.232, 9.324, 19.406], [4.132, 6.707, 22.535], [5.908, 2.182, 20.677], [9.384, 9.541, 24.546], [7.632, 9.229, 22.729], [2.382, 1.485, 24.488], [9.546, 5.509, 20.202], [7.292, 10.032, 19.834], [4.134, 0.196, 24.113], [2.419, 9.251, 18.732], [9.309, 2.191, 17.387], [2.383, 6.735, 24.491], [0.633, 9.228, 22.726], [0.636, 6.708, 22.534], [9.535, 0.075, 20.913], [0.632, 3.978, 22.723], [5.883, 2.862, 23.016], [7.634, 0.194, 24.114], [2.38, 4.294, 24.542], [7.631, 6.709, 22.535], [2.156, 5.488, 20.223], [4.132, 1.458, 22.532], [7.633, 5.445, 24.114], [0.635, 1.457, 22.53], [9.383, 2.861, 23.015], [9.259, 7.907, 20.954], [5.884, 4.29, 24.545], [4.422, 10.118, 19.394], [4.132, 5.445, 24.116], [7.634, 1.457, 22.531], [5.898, 8.906, 18.796], [0.634, 5.444, 24.113], [9.383, 6.732, 24.488], [0.496, 1.518, 20.341], [4.133, 3.979, 22.728], [2.523, 7.895, 20.867], [9.383, 8.111, 23.02], [6.15, 4.89, 20.666], [4.136, 9.231, 22.724], [9.383, 1.481, 24.484], [6.702, 9.918, 14.619], [2.384, 8.111, 23.018], [3.872, 1.263, 20.407], [0.634, 0.196, 24.112], [0.646, 3.0, 18.835], [4.06, 6.574, 20.383], [2.298, 2.674, 20.892], [5.882, 9.539, 24.55], [7.268, 5.239, 18.434], [9.384, 4.292, 24.543], [7.874, 2.638, 18.8], [5.929, 3.624, 18.964], [4.575, 10.237, 15.772], [0.531, 6.775, 20.472], [5.884, 1.479, 24.483], [7.634, 3.979, 22.726], [5.88, 6.73, 24.491], [0.541, 8.358, 19.177], [1.339, 3.529, 11.56], [6.122, 0.854, 16.207], [5.267, 4.592, 16.313], [6.204, 7.497, 13.669], [4.125, 9.416, 13.023], [3.167, 2.089, 15.584], [2.412, 0.546, 17.717], [7.948, 7.628, 18.742], [4.983, 8.816, 14.505], [3.002, 0.026, 11.689], [7.521, 6.295, 13.183], [0.236, 7.981, 12.643], [1.186, 8.129, 14.338], [0.757, 2.171, 16.399], [4.176, 6.184, 16.97], [9.889, 0.659, 18.598], [1.159, 4.102, 15.849], [3.869, 7.709, 18.595], [6.175, 2.406, 14.999], [6.71, 9.861, 17.33], [3.996, 2.732, 19.069], [1.008, 6.21, 12.317], [8.67, 9.95, 14.686], [6.589, 4.927, 14.079], [9.387, 3.981, 16.238]]}, "run_times": ["melt and quench of 2 cells with the learned potential PET-MAD, 64 runs (170 atoms): 2,131 to 8,545 s each on 4 vCPUs (AMD EPYC, Intel Xeon).", "r²SCAN relaxation, 128 runs (170 atoms): 104 to 881 s each on 16 vCPUs (AMD EPYC, Intel Xeon).", "HSE06 single point, 3 runs (170 atoms): 659 to 1,040 s each on 16 vCPUs (AMD EPYC, Intel Xeon)."]}